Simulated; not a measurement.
{"material": "amorphous Hf₅₈Sr₄₂ oxide", "nominal_atomic_percent": {"Hf": 22.48, "O": 61.24, "Sr": 16.28}, "how_its_cells_were_made": "The learned potential PET-MAD-S 1.6 cooled 6 melts of about 98 atoms (starting temperature 4400 to 4500 K) at 97 to 99 K/ps, with its pressure corrected to DFT's, to 45% of their starting temperature, and then to 300 K in a few ps. VASP, in r²SCAN+rVV10 without spin, then relaxed each glass's atoms and volume at 0 K. Springs kept the hot anions from pairing. So fast a quench leaves more disorder than a real glass has, and the composition may really crystallise or unmix.", "cell": "Number 6 of 6. One cell's values scatter about the glass's.", "atoms_in_the_cell": {"Hf": 23, "O": 62, "Sr": 16}, "structure": {"method": "A learned potential's quench, last relaxed in r²SCAN+rVV10 by our DFT code.", "cubic_cell_side_angstrom": 11.472, "positions_angstrom": {"Hf": [[11.28, 8.79, 9.47], [3.95, 1.94, 5.36], [1.39, 2.2, 2.7], [5.88, 7.51, 8.45], [0.92, 5.84, 9.88], [0.8, 2.59, 10.34], [1.31, 3.95, 7.02], [10.07, 0.85, 5.25], [10.08, 0.29, 9.43], [4.0, 2.2, 11.3], [4.42, 10.43, 6.09], [6.72, 1.59, 2.53], [8.44, 3.59, 0.84], [5.98, 8.0, 5.16], [1.09, 6.47, 3.86], [7.37, 2.06, 9.81], [7.91, 10.21, 3.58], [1.24, 0.48, 7.31], [9.67, 2.81, 7.64], [1.73, 11.22, 0.1], [4.34, 5.31, 5.25], [11.2, 4.99, 1.17], [10.67, 6.46, 6.53]], "O": [[11.4, 0.8, 11.09], [6.04, 6.05, 4.38], [4.86, 0.79, 6.86], [1.64, 0.18, 2.05], [1.43, 8.09, 2.75], [4.05, 8.83, 4.88], [10.28, 8.01, 7.85], [0.93, 9.48, 11.28], [10.35, 3.15, 1.48], [2.64, 10.52, 7.29], [1.56, 7.75, 9.4], [2.98, 4.92, 6.71], [3.29, 0.07, 4.74], [9.58, 0.62, 7.37], [0.18, 1.83, 8.61], [11.2, 1.58, 3.64], [8.91, 2.6, 5.69], [7.93, 0.09, 9.51], [0.2, 10.64, 8.62], [9.29, 6.0, 5.19], [11.21, 4.31, 10.66], [10.8, 7.02, 10.53], [7.41, 3.6, 2.5], [10.83, 6.27, 2.74], [5.16, 3.57, 5.81], [9.82, 9.92, 10.35], [7.9, 1.58, 0.63], [9.69, 4.82, 7.66], [5.35, 1.73, 9.9], [7.41, 3.9, 10.67], [1.87, 3.96, 9.2], [5.58, 1.47, 4.13], [9.48, 2.26, 9.72], [2.42, 2.14, 6.79], [3.03, 5.87, 3.87], [1.56, 5.91, 0.39], [7.2, 7.75, 6.69], [0.65, 5.78, 7.87], [4.18, 6.97, 9.37], [4.22, 4.06, 11.19], [5.05, 9.32, 7.68], [4.8, 6.76, 6.51], [7.14, 8.25, 9.79], [6.59, 10.99, 2.19], [9.21, 9.85, 2.08], [9.22, 10.48, 5.14], [1.97, 2.59, 0.72], [0.34, 11.38, 5.72], [7.15, 8.35, 3.52], [2.49, 1.13, 10.14], [6.38, 10.21, 5.3], [0.95, 4.25, 2.67], [11.29, 2.63, 6.3], [6.59, 5.67, 8.49], [0.66, 7.64, 5.47], [8.4, 0.9, 3.6], [3.6, 10.46, 0.09], [7.56, 2.73, 7.96], [9.16, 5.49, 0.87], [0.47, 5.07, 5.43], [4.9, 1.7, 1.48], [2.92, 2.73, 3.75]], "Sr": [[7.03, 1.19, 6.09], [1.52, 9.79, 4.42], [7.41, 4.93, 6.41], [10.28, 3.9, 4.21], [3.27, 4.69, 1.79], [8.59, 5.98, 9.82], [7.62, 10.02, 11.39], [3.02, 8.02, 11.28], [4.23, 10.98, 2.56], [4.54, 4.49, 8.82], [8.14, 6.27, 3.07], [10.92, 8.33, 1.34], [4.34, 11.13, 9.14], [2.66, 7.62, 7.27], [10.02, 0.66, 1.66], [8.45, 9.62, 7.38]]}}, "density": {"method": "The volume that VASP's r²SCAN+rVV10 gave after the learned potential's quench.", "known_error": "It was 4% from the measured density (root mean square) in 45 oxide glasses and dense films.", "g_per_cm3": 7.15}, "thermal_conductivity": {"method": "Calculated by the harmonic theory of Allen and Feldman, in r²SCAN+rVV10 without spin, by our plane-wave PAW DFT code. That relaxed the cell's atoms again at its volume, to 0.003 eV/Å, and found its force constants by perturbation theory, at 500 eV and Γ. They were interpolated to 4×4×4 wavevectors, with the long-ranged forces of the Born charges. A mode's diffusivity sums its couplings to the others by the heat flux, and we gave that sum's delta function a Gaussian's standard deviation of 0.95 meV, which is four spacings of the lower half of the modes. The modes have Bose–Einstein statistics, and the structure is frozen at every temperature. Anharmonicity, the long free paths of sound waves, any electrons' heat and a film's interfaces are left out.", "known_error": "It usually reads low, and it failed its check on films. For about 55 bulk oxide glasses at room temperature, it gave a median 0.8 of the measured value, and 0.65 to 1.1 for eight in ten. About a quarter of those were measured as diffusivities, which we multiplied by our own heat capacities. For 19 oxide and nitride films the median was 0.8 too, but that range was 0.5 to 1.6, and it predicted the changes between one laboratory's films no better than assuming none. In–Zn and In–Ga–Zn oxides read 0.45 to 0.75, and no oxide of Hf or Zr could be checked. Other temperatures are nearly unchecked, and the cold values can be much lower still, as Si₃N₄'s was at 100 K.", "cautions": ["Some of these results are doubtful; see the notes after them."], "at_300_k_w_per_m_k": 0.652, "along_x_y_and_z_at_300_k_w_per_m_k": [0.656, 0.676, 0.625], "by_temperature_w_per_m_k": {"100 K": 0.365, "150 K": 0.478, "200 K": 0.558, "250 K": 0.614, "300 K": 0.652, "400 K": 0.699, "500 K": 0.725, "600 K": 0.74}, "notes_on_the_results": {"cautions": ["In this cell, some interpolated modes away from Γ are imaginary, and are left out."]}}, "dielectric_response": {"method": "Perturbation theory in r²SCAN+rVV10 by our DFT code, on a shifted 2×2×2 mesh, with the ions' part from the harmonic modes at Γ. One soft mode can dominate that part in a cell.", "known_error": "These weren't themselves checked against measurements. In 356 oxide cells both constants were a median 2% above those of a method in VASP, whose static constant erred by about 25% against measured oxides. That one was 1.6 to 1.8 times too high for five of nine films with much La or Zr, and only 0.4 to 0.6 of the four highest measured constants, those of Nb₂O₅, SrTa₂O₆, LaLuO₃ and a bismuth borate.", "electronic_dielectric_constant": 3.69, "static_dielectric_constant": 15.9, "mean_born_charges_e": {"Hf": 4.58, "O": -2.35, "Sr": 2.52}}, "run_times": ["r²SCAN+rVV10 relaxation, perturbation theory with a field and Allen–Feldman sums in our DFT code (101 atoms): 868 s on 16 vCPUs (AMD EPYC)."]}